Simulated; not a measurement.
{"formula": "NiTe", "space_group": "R-3m", "property": "electric field gradients and quadrupole couplings", "method": {"name": "r²SCAN+rVV10", "program": "our DFT code", "known_error": "In our tests on 74 crystals, 83 quadrupole couplings of various elements lay typically 10% from the measured ones, and within 25% four times in five, though small ones can be far off."}, "notes": ["The gradients are for atoms at rest. Vzz is the tensor's principal value of largest size. A coupling is the size of eQVzz/h, for the isotope's tabulated quadrupole moment Q (Stone, IAEA, INDC(NDS)-0833, 2021).", "Spin–orbit coupling is left out, which can move the gradients at and beside Te. In our tests it moved some heavy elements' by next to nothing, and Bi's in Bi₂Se₃ by over half.", "The gradient at Ni is less sure than the known error says. In our repeats of gradients over 0.3 × 10²¹ V/m² that passed our other checks, our DFT code's and VASP's sizes differed by over a quarter at 17 of 48 sites of Ni and 12 of 44 of Ir, against 4% of all others.", "The remaining notes are on the crystal's structure and ground state.", "A real form can lie above another if it is made at high pressure or temperature. DFT can also misrank two forms, as r²SCAN puts rutile above anatase, and hcp Co above bcc."], "caution": "Some of these results are doubtful; see the notes after them.", "values": {"sites": {"Ni": {"Vzz_1e21_V_per_m2": 2.42, "asymmetry": 0.0, "Vzz_axis": "along c (towards a neighbouring Te)", "isotope": "61Ni", "quadrupole_coupling_size_MHz": 9.46, "highest_NQR_line_MHz": 4.73}, "Te": {"Vzz_1e21_V_per_m2": -11.2, "asymmetry": 0.0}}}, "structure": {"cell": {"a": 3.821, "c": 19.919}, "sites": [["Ni", "6c", 0, 0, 0.1316], ["Te", "6c", 0, 0, 0.2577]], "relaxed_in": "r²SCAN+rVV10", "starting_structure": "a calculated one from the Materials Project"}, "ground_state": {"method": "r²SCAN+rVV10", "program": "our DFT code", "energy_above_hull_meV_per_atom": 26, "magnetic_order": "none"}, "notes_on_the_results": {"notes": ["By Löwdin's projections, Ni's d orbitals hold 8.91 electrons, and dxy + dx²−y² − (dxz + dyz)/2 − dz² is +0.09, with z along the axis of Vzz. These counts move charge from anions to cations, so they compare only between sites with like neighbours, and to about 0.03 electron. A positive imbalance makes Vzz more positive, but uneven p orbitals, which aren't counted, often outweigh it.", "At Te, a coarser mesh of k-points may change the gradient by up to a quarter, or by 0.04 × 10²¹ V/m² where it is small.", "The remaining notes are on the crystal's structure and ground state.", "The crystal lies 26 meV per atom above another structure of this formula, one built by analogy with a form of NiSe, in space group R3m."]}, "run_times": {"this_property": ["Our DFT code, r²SCAN+rVV10 single point with electric field gradients, 2 runs (4 atoms): 10 s (5,324 k-points) and 19 s (13,500 k-points) on 16 vCPUs (AMD EPYC).", "Our DFT code, r²SCAN+rVV10 single point (4 atoms, 2,916 k-points): 19 s on 4 vCPUs (Intel Xeon).", "Together these used 9.0 vCPU-minutes."]}}